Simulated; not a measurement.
{"formula": "MnIr6Al5", "space_group": "Cmmm", "property": "orbital make-up of the electronic states", "method": {"name": "r²SCAN, with Löwdin's projections of the states", "program": "our DFT code", "known_error": "In our tests on 61 crystals, our DFT code and VASP agreed within 0.05 eV on a centre and 1 point on a share nine times in ten, but another choice of orbitals often changes a share by 10 to 60% of itself, and typically moves a centre by 0.1 eV, or by 0.3 for an early metal's d and 0.7 for a metal's p."}, "notes": ["Our DFT code projects the states on free atoms' orbitals, made orthogonal by Löwdin's method, and our own script averages over energy, so counts and shares are approximate.", "A shell's centre is the mean energy of the middle 80% of its filled states, over all its element's atoms, and its marks are the means around their 10% and 90% points. Its count includes its share of the bonds, so a formally empty shell has one too.", "Energies are from the Fermi level, and states are counted down to −12 eV, or −17 for Al 3p. A shell may have gaps between its marks, so its centre is a mean and needn't be a level. Weight in a distant band can pull a mark far out, and the centre too.", "Densities of states are of both spins, and are converged to about 5%, except beside narrow peaks and in dips. Those at the Fermi level are averaged over about 0.1 eV, so beside a steep edge they take in its tail.", "The rest of the states lies in shells that aren't named, such as most elements' outer s, or in no orbital, as between the atoms. Most metals' empty p shells aren't projected on, so their neighbours' counts and shares take in part of that weight.", "These states are calculated without spin–orbit coupling, which would split Ir 5d.", "The remaining notes are on the crystal's structure and ground state.", "r²SCAN can give a metal moments that are too large, or that the real one lacks, and can choose the wrong order."], "caution": "The crystal's structure or ground state is in some doubt; see the notes after the results.", "structure": {"cell": {"a": 4.243, "b": 12.729, "c": 6.007}, "sites": [["Mn", "2a", 0, 0, 0], ["Ir", "4l", 0, 0.5, 0.2553], ["Ir", "8n", 0, 0.1686, 0.2513], ["Al", "2d", 0, 0, 0.5], ["Al", "4i", 0, 0.3355, 0], ["Al", "4j", 0, 0.3332, 0.5]], "relaxed_in": "r²SCAN", "starting_structure": "a calculated one from the Alexandria database"}, "values": {"filled_shells": {"Mn 3d": {"electrons_per_atom": 5.5, "centre_eV": -3.03, "lower_mark_eV": -5.5, "upper_mark_eV": -0.9}, "Ir 5d": {"electrons_per_atom": 8.2, "centre_eV": -3.71, "lower_mark_eV": -6.3, "upper_mark_eV": -1.7}, "Al 3p": {"electrons_per_atom": 2.2, "centre_eV": -5.21, "lower_mark_eV": -8.9, "upper_mark_eV": -1.9}}, "states_at_the_fermi_level_per_eV_per_atom": 0.14, "mean_states_per_eV_per_atom_in_ranges_from_the_fermi_level": {"−1.5 to 0 eV": 0.3, "−0.3 to 0 eV": 0.16, "0 to 0.3 eV": 0.12, "0 to 1.5 eV": 0.39}, "shares_at_the_fermi_level_percent": {"Ir 5d": 59, "Al 3p": 16, "Mn 3d": 12, "the rest": 14}, "states_at_the_fermi_level_per_eV_per_atom_of_its_element": {"Mn 3d": 0.19, "Ir 5d": 0.16, "Al 3p": 0.051}}, "ground_state": {"method": "r²SCAN", "program": "our DFT code", "energy_above_hull_meV_per_atom": 0, "magnetic_order": "ferromagnetic", "kind_of_order_is_decided_in_this_method": false}, "notes_on_the_results": {"notes": ["Within 1.5 eV of the Fermi level the density of states, per eV and atom and averaged over about 0.1 eV, is highest (0.73) at +1.00 eV. Within 1.5 eV of the Fermi level it is lowest (0.12) at +0.25 eV.", "The remaining notes are on the crystal's structure and ground state.", "The magnetic order is undecided, since the lowest states are too close to rank with confidence."]}, "run_times": {"this_property": ["Our DFT code, r²SCAN single point with density of states (12 atoms, 486 k-points, 2,816-point k-mesh for the density of states, spin-polarised): 67 s on 16 vCPUs (AMD EPYC)."]}}